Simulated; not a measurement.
{"material": "amorphous La₃₆Ge₉Te₅₅ oxide", "nominal_atomic_percent": {"Ge": 3.19, "La": 12.77, "O": 64.54, "Te": 19.5}, "how_its_cells_were_made": "The learned potential PET-MAD-S 1.6 cooled 6 melts of about 100 atoms (starting temperature 3300 to 3900 K) at 72 to 86 K/ps, with its pressure corrected to DFT's, to 45% of their starting temperature, and then to 300 K in a few ps. VASP, in r²SCAN+rVV10 without spin, then relaxed each glass's atoms and volume at 0 K. Springs kept the hot anions from pairing. So fast a quench leaves more disorder than a real glass has, and the composition may really crystallise or unmix.", "cell": "Number 4 of 6. One cell's values scatter about the glass's.", "atoms_in_the_cell": {"Ge": 4, "La": 12, "O": 64, "Te": 19}, "structure": {"method": "A learned potential's quench, last relaxed in r²SCAN+rVV10 by our DFT code.", "cubic_cell_side_angstrom": 11.747, "positions_angstrom": {"Ge": [[1.56, 2.33, 10.13], [3.36, 0.88, 0.79], [6.59, 5.33, 0.46], [5.75, 5.26, 6.4]], "La": [[8.67, 7.76, 2.06], [7.66, 10.88, 4.4], [3.08, 4.16, 1.15], [9.86, 0.43, 9.55], [7.6, 2.35, 6.81], [7.96, 4.18, 3.21], [5.72, 10.05, 0.93], [6.65, 2.17, 11.69], [1.31, 6.29, 10.2], [4.21, 8.19, 7.74], [2.41, 1.04, 6.73], [10.23, 3.71, 11.73]], "O": [[7.1, 1.35, 9.03], [4.9, 1.62, 7.27], [2.18, 1.98, 0.13], [11.65, 1.99, 10.59], [3.46, 10.6, 8.33], [7.32, 11.66, 0.24], [6.99, 1.34, 4.83], [1.05, 8.16, 11.53], [2.59, 2.89, 5.34], [7.91, 4.13, 0.54], [9.84, 9.82, 4.58], [8.73, 10.14, 8.87], [4.9, 2.69, 9.85], [9.67, 2.73, 8.41], [3.87, 1.92, 2.09], [0.1, 6.72, 8.1], [3.7, 5.94, 9.07], [9.02, 1.73, 11.4], [6.57, 2.43, 2.39], [5.7, 11.59, 2.93], [0.51, 11.16, 8.52], [9.2, 0.36, 6.82], [6.85, 10.43, 6.6], [9.91, 2.79, 2.6], [8.32, 10.13, 2.1], [9.27, 6.72, 11.61], [1.45, 0.26, 4.06], [2.3, 11.34, 1.48], [11.72, 1.58, 6.41], [6.83, 6.13, 2.0], [10.21, 0.76, 4.33], [3.84, 4.67, 3.4], [4.59, 8.56, 2.53], [8.74, 6.36, 4.22], [1.87, 8.63, 8.91], [9.34, 3.32, 5.24], [6.68, 6.18, 10.65], [3.98, 5.14, 6.15], [6.77, 4.28, 5.41], [5.23, 4.28, 0.32], [3.72, 9.15, 11.63], [5.82, 4.43, 7.99], [1.1, 4.0, 2.8], [2.48, 3.93, 10.27], [4.69, 0.29, 11.65], [6.3, 8.76, 8.76], [11.54, 10.51, 2.38], [10.9, 8.0, 2.64], [5.96, 6.98, 6.43], [2.56, 1.06, 9.33], [4.46, 8.95, 5.26], [2.03, 10.32, 6.03], [7.33, 8.58, 0.01], [2.22, 7.51, 6.47], [4.07, 0.03, 5.14], [3.0, 6.5, 0.64], [0.58, 5.03, 0.46], [9.98, 10.8, 11.49], [11.1, 7.59, 5.39], [1.06, 2.92, 8.35], [6.94, 8.6, 3.85], [10.15, 5.34, 2.0], [11.24, 5.05, 4.54], [11.13, 4.7, 9.68]], "Te": [[2.64, 4.66, 4.81], [9.03, 11.66, 1.06], [0.75, 0.37, 2.36], [0.75, 8.28, 7.29], [11.46, 9.13, 3.96], [11.16, 3.81, 8.03], [2.48, 8.28, 0.98], [3.12, 10.31, 4.53], [10.83, 11.74, 6.0], [2.01, 10.66, 9.54], [5.34, 7.68, 4.01], [5.37, 1.59, 3.64], [10.85, 2.72, 4.23], [8.06, 7.5, 10.43], [3.92, 4.1, 8.68], [5.23, 0.92, 8.96], [7.76, 9.17, 7.63], [10.0, 6.05, 5.54], [0.23, 5.63, 2.27]]}}, "density": {"method": "The volume that VASP's r²SCAN+rVV10 gave after the learned potential's quench.", "known_error": "It was 4% from the measured density (root mean square) in 45 oxide glasses and dense films.", "g_per_cm3": 5.54}, "thermal_conductivity": {"method": "Calculated by the harmonic theory of Allen and Feldman, in r²SCAN+rVV10 without spin, by our plane-wave PAW DFT code. That relaxed the cell's atoms again at its volume, to 0.003 eV/Å, and found its force constants by perturbation theory, at 500 eV and Γ. They were interpolated to 4×4×4 wavevectors, with the long-ranged forces of the Born charges. A mode's diffusivity sums its couplings to the others by the heat flux, and we gave that sum's delta function a Gaussian's standard deviation of 0.86 meV, which is four spacings of the lower half of the modes. The modes have Bose–Einstein statistics, and the structure is frozen at every temperature. Anharmonicity, the long free paths of sound waves, any electrons' heat and a film's interfaces are left out.", "known_error": "It usually reads low, and it failed its check on films. For about 55 bulk oxide glasses at room temperature, it gave a median 0.8 of the measured value, and 0.65 to 1.1 for eight in ten. About a quarter of those were measured as diffusivities, which we multiplied by our own heat capacities. For 19 oxide and nitride films the median was 0.8 too, but that range was 0.5 to 1.6, and it predicted the changes between one laboratory's films no better than assuming none. In–Zn and In–Ga–Zn oxides read 0.45 to 0.75, and no oxide of Hf or Zr could be checked. Other temperatures are nearly unchecked, and the cold values can be much lower still, as Si₃N₄'s was at 100 K.", "at_300_k_w_per_m_k": 0.493, "along_x_y_and_z_at_300_k_w_per_m_k": [0.48, 0.518, 0.483], "by_temperature_w_per_m_k": {"100 K": 0.309, "150 K": 0.386, "200 K": 0.436, "250 K": 0.469, "300 K": 0.493, "400 K": 0.523, "500 K": 0.54, "600 K": 0.55}}, "dielectric_response": {"method": "Perturbation theory in r²SCAN+rVV10 by our DFT code, on a shifted 2×2×2 mesh, with the ions' part from the harmonic modes at Γ. One soft mode can dominate that part in a cell.", "known_error": "These weren't themselves checked against measurements. In 356 oxide cells both constants were a median 2% above those of a method in VASP, whose static constant erred by about 25% against measured oxides. That one was 1.6 to 1.8 times too high for five of nine films with much La or Zr, and only 0.4 to 0.6 of the four highest measured constants, those of Nb₂O₅, SrTa₂O₆, LaLuO₃ and a bismuth borate.", "electronic_dielectric_constant": 4.0, "static_dielectric_constant": 17.0, "mean_born_charges_e": {"Ge": 3.53, "La": 4.31, "O": -2.1, "Te": 3.61}}, "run_times": ["r²SCAN+rVV10 relaxation, perturbation theory with a field and Allen–Feldman sums in our DFT code (99 atoms): 821 s on 16 vCPUs (AMD EPYC)."]}